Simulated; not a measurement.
{"material": "amorphous Si₀.₇Al₀.₃O₁.₁₃N₀.₄₈ on GaN", "family": "amorphous insulators on GaN and silicon carbide", "design": {"channel": "GaN", "host": "Si", "guest": "Al", "share": 0.3, "nitrogen": 0.3}, "what": "one cell of amorphous Si₀.₇Al₀.₃O₁.₁₃N₀.₄₈", "formula": "Al14N22O54Si33", "method": "Quenched from the melt with the learned potential PET-MAD, which also gave the vibrations, and relaxed with its cell in r²SCAN (our DFT code). The gap with vibrations is from one snapshot, so its difference from the gap at rest is noisy. A gap is at Γ. It passes over one filled level for every 20 anions, and up to as many empty ones that are spread over fewer than ten atoms. The optical permittivity is from r²SCAN in VASP.", "check_against_measurements": {"summary": "Barriers for holes were compared with 18 photoemission values from three groups, mostly of simple oxides on GaN. A change of insulator within one group's values was 0.63 eV off, against 1.03 eV for predicting no change, but among the metal oxides alone it was hardly better than predicting no change. Barriers for electrons failed the same check (1.6 eV off, no better than no change), and oxynitrides, the interface's own dipole and the other properties are unchecked.", "properties": {"barrier for holes": {"bar": "missed, with an error in a change of 0.63 eV, where 0.5 was allowed and predicting no change gives 1.03", "least_change_taken_as_resolved": "0.65 eV"}}, "failed": {"barrier for electrons": "an error in a change of 1.63 eV, against a bar of 0.50 and 1.60 for predicting no change"}}, "known_limit": "Against 12 measured cases on GaN and SiC, ten of this method's conduction edges were within about 0.8 eV, as often high as low. MgO's was about 3 eV too low, and that of an oxide of Al and Ti 1.5 eV too high. So a change in the barrier for electrons between insulators was no better than predicting none.", "caveats": ["By our own rule, a cell is partly crystallised if its cations' strongest Bragg peak is over half a perfect crystal's. Glassy ones have 0.15 to 0.4 of it, and some lie between.", "The hybrid's gaps of these glasses can miss those of real films by about 2 eV either way. Silica's is 9.9 eV against a measured 8.9 (Afanas'ev and Stesmans, 2000), and MgO's barriers on GaN are 2.3 eV for holes and 0.1 for electrons, against a measured 1.2 and 2.8 (Supardan and colleagues, 2019)."], "quench_ps": 13.8, "partly_crystallised": false, "density_g_cm3": 2.508, "optical_permittivity_zz": 2.591, "gap_ev": {"r2scan": 4.105, "hse06": 5.048, "dielectric_dependent_pbe0": 7.038, "dielectric_dependent_pbe0_with_vibrations": 6.578}, "cations": {"Al": {"anions_around": 4.286, "median_bond_angstrom": 1.839}, "Si": {"anions_around": 4.0, "median_bond_angstrom": 1.666}}, "largest_force_left_ev_angstrom": 0.026, "structure_from_learned_potential": {"lattice_angstrom": [[11.793, 0.0, 0.0], [0.0, 11.793, 0.0], [0.0, 0.0, 11.793]], "sites_fractional": [["Al", 0.385, 0.7935, 0.0948], ["Si", 0.8146, 0.8542, 0.5424], ["O", 0.6819, 0.7909, 0.1363], ["Al", 0.1464, 0.5799, 0.5846], ["N", 0.6193, 0.6831, 0.3532], ["N", 0.2527, 0.4594, 0.2833], ["N", 0.2488, 0.1913, 0.5821], ["Si", 0.9643, 0.8701, 0.0524], ["Si", 0.1994, 0.1078, 0.6941], ["N", 0.7193, 0.3329, 0.6824], ["Si", 0.536, 0.3735, 0.4732], ["N", 0.4437, 0.4268, 0.3686], ["Al", 0.789, 0.2802, 0.8093], ["N", 0.0537, 0.1312, 0.7064], ["N", 0.3062, 0.2409, 0.3743], ["N", 0.9986, 0.1829, 0.2027], ["Si", 0.6928, 0.9874, 0.6423], ["Si", 0.9673, 0.6678, 0.228], ["N", 0.6389, 0.9856, 0.9975], ["Si", 0.3264, 0.5147, 0.3975], ["O", 0.6721, 0.5722, 0.1434], ["O", 0.1776, 0.6718, 0.8639], ["O", 0.72, 0.4776, 0.3276], ["O", 0.0508, 0.7999, 0.9756], ["Si", 0.3082, 0.9874, 0.8204], ["Si", 0.9807, 0.4183, 0.7076], ["O", 0.3297, 0.5185, 0.8693], ["O", 0.3108, 0.7995, 0.2255], ["Al", 0.4294, 0.7525, 0.315], ["O", 0.8062, 0.3712, 0.1498], ["O", 0.9115, 0.6975, 0.3546], ["Al", 0.961, 0.0854, 0.5796], ["Si", 0.3469, 0.3445, 0.2859], ["O", 0.2717, 0.502, 0.5295], ["O", 0.3834, 0.3121, 0.1576], ["Si", 0.7139, 0.2883, 0.0768], ["O", 0.0129, 0.1637, 0.4429], ["N", 0.9295, 0.7904, 0.1668], ["Si", 0.9863, 0.1717, 0.8263], ["Si", 0.6235, 0.6866, 0.2012], ["O", 0.031, 0.9823, 0.0953], ["O", 0.8168, 0.1366, 0.3377], ["O", 0.6436, 0.1089, 0.6018], ["Si", 0.1969, 0.1898, 0.9474], ["O", 0.8435, 0.1817, 0.5714], ["Al", 0.2019, 0.7294, 0.2997], ["O", 0.1421, 0.8211, 0.3895], ["Si", 0.3294, 0.3824, 0.8602], ["O", 0.442, 0.9847, 0.8565], ["O", 0.5883, 0.3356, 0.0949], ["N", 0.7883, 0.58, 0.5169], ["N", 0.9223, 0.7637, 0.5703], ["O", 0.9292, 0.3827, 0.5793], ["Si", 0.4787, 0.0218, 0.3561], ["O", 0.0724, 0.4139, 0.1416], ["Al", 0.1665, 0.1891, 0.4354], ["O", 0.6497, 0.291, 0.4675], ["O", 0.1259, 0.3423, 0.4881], ["O", 0.5877, 0.498, 0.5118], ["Si", 0.1301, 0.801, 0.8651], ["Al", 0.3475, 0.0731, 0.128], ["Si", 0.4677, 0.281, 0.0505], ["O", 0.886, 0.5108, 0.7368], ["Si", 0.2713, 0.6123, 0.9473], ["N", 0.2128, 0.1272, 0.0792], ["Si", 0.9167, 0.6442, 0.4856], ["Al", 0.9705, 0.336, 0.2083], ["O", 0.7797, 0.8622, 0.4021], ["O", 0.388, 0.0376, 0.2619], ["O", 0.4894, 0.7132, 0.1804], ["O", 0.6046, 0.0647, 0.3167], ["N", 0.9795, 0.9741, 0.3356], ["O", 0.0507, 0.8396, 0.7602], ["O", 0.225, 0.3242, 0.932], ["N", 0.0294, 0.5547, 0.4869], ["O", 0.948, 0.3123, 0.7969], ["N", 0.0578, 0.9519, 0.5561], ["O", 0.2273, 0.5498, 0.0618], ["O", 0.1136, 0.4539, 0.6862], ["O", 0.3593, 0.7087, 0.9842], ["O", 0.416, 0.9352, 0.0661], ["Si", 0.0992, 0.9481, 0.417], ["N", 0.2527, 0.1219, 0.8334], ["Si", 0.0087, 0.4127, 0.464], ["Si", 0.067, 0.1135, 0.0921], ["Si", 0.7713, 0.4973, 0.2034], ["O", 0.2707, 0.9841, 0.6854], ["O", 0.7202, 0.1682, 0.1407], ["Si", 0.6776, 0.5645, 0.4273], ["Si", 0.1628, 0.5095, 0.1766], ["O", 0.8368, 0.9775, 0.605], ["O", 0.3324, 0.6555, 0.3801], ["O", 0.4512, 0.2947, 0.5495], ["O", 0.6882, 0.9744, 0.7744], ["O", 0.3181, 0.3558, 0.7286], ["O", 0.9492, 0.3794, 0.3476], ["O", 0.4439, 0.0781, 0.4755], ["O", 0.1892, 0.0467, 0.3891], ["O", 0.7481, 0.2935, 0.9478], ["Al", 0.2306, 0.3581, 0.6102], ["Si", 0.9549, 0.1134, 0.3246], ["O", 0.4422, 0.3416, 0.9299], ["N", 0.6684, 0.8593, 0.5756], ["Si", 0.3702, 0.194, 0.4962], ["N", 0.1054, 0.6314, 0.2324], ["Al", 0.7642, 0.0065, 0.8921], ["O", 0.1471, 0.7222, 0.6091], ["Si", 0.7272, 0.9073, 0.0771], ["Al", 0.8795, 0.8731, 0.2873], ["Si", 0.0533, 0.8239, 0.6217], ["Al", 0.7896, 0.4647, 0.6275], ["N", 0.0487, 0.1707, 0.9539], ["N", 0.8409, 0.9104, 0.9889], ["O", 0.8484, 0.1316, 0.8343], ["O", 0.2363, 0.8883, 0.8843], ["O", 0.8903, 0.5598, 0.1872], ["Al", 0.6334, 0.8232, 0.4306], ["N", 0.4591, 0.1397, 0.0382], ["Si", 0.5003, 0.0146, 0.9804], ["O", 0.5002, 0.8782, 0.3754], ["Si", 0.7223, 0.0906, 0.2527], ["Si", 0.7166, 0.2284, 0.578], ["O", 0.7695, 0.9667, 0.2037]]}, "structure_after_r2scan": {"lattice_angstrom": [[11.78, 0.037, -0.058], [0.037, 11.795, 0.283], [-0.058, 0.283, 11.809]], "sites_fractional": [["Al", 0.382, 0.7957, 0.0875], ["Si", 0.8143, 0.8497, 0.5442], ["O", 0.6833, 0.795, 0.1377], ["Al", 0.1479, 0.5761, 0.5811], ["N", 0.6195, 0.6827, 0.3528], ["N", 0.2546, 0.4605, 0.2817], ["N", 0.2497, 0.1886, 0.5832], ["Si", 0.9657, 0.8778, 0.0556], ["Si", 0.1977, 0.105, 0.6961], ["N", 0.7196, 0.327, 0.6793], ["Si", 0.5376, 0.3698, 0.4738], ["N", 0.4455, 0.4266, 0.3685], ["Al", 0.79, 0.2804, 0.8102], ["N", 0.0516, 0.1234, 0.7069], ["N", 0.3077, 0.2413, 0.3762], ["N", 0.9972, 0.1855, 0.2012], ["Si", 0.6944, 0.9792, 0.6437], ["Si", 0.9662, 0.6697, 0.2279], ["N", 0.6396, 0.9929, 0.997], ["Si", 0.328, 0.514, 0.3937], ["O", 0.6665, 0.5768, 0.1447], ["O", 0.1743, 0.6753, 0.8721], ["O", 0.719, 0.4755, 0.3294], ["O", 0.0505, 0.8091, 0.979], ["Si", 0.3096, 0.9888, 0.8264], ["Si", 0.981, 0.4155, 0.7025], ["O", 0.3239, 0.5222, 0.8637], ["O", 0.3052, 0.8023, 0.2164], ["Al", 0.4243, 0.7589, 0.3101], ["O", 0.8038, 0.3773, 0.1497], ["O", 0.9144, 0.7028, 0.3546], ["Al", 0.9615, 0.0792, 0.5787], ["Si", 0.3494, 0.3462, 0.2857], ["O", 0.2718, 0.499, 0.5247], ["O", 0.3864, 0.3153, 0.159], ["Si", 0.7145, 0.2947, 0.0757], ["O", 0.0131, 0.1611, 0.441], ["N", 0.9296, 0.7954, 0.169], ["Si", 0.9846, 0.1669, 0.8235], ["Si", 0.6219, 0.6907, 0.2022], ["O", 0.0339, 0.9853, 0.1016], ["O", 0.8164, 0.1348, 0.3381], ["O", 0.6454, 0.1038, 0.6054], ["Si", 0.1947, 0.1905, 0.9445], ["O", 0.8449, 0.1775, 0.5708], ["Al", 0.1983, 0.7323, 0.2949], ["O", 0.1471, 0.8213, 0.3886], ["Si", 0.326, 0.3862, 0.8548], ["O", 0.4439, 0.9912, 0.8598], ["O", 0.5883, 0.3421, 0.0884], ["N", 0.7887, 0.5794, 0.514], ["N", 0.9242, 0.7588, 0.5714], ["O", 0.9288, 0.3804, 0.5761], ["Si", 0.4778, 0.0206, 0.3594], ["O", 0.0698, 0.42, 0.142], ["Al", 0.1665, 0.1879, 0.435], ["O", 0.6502, 0.2868, 0.4662], ["O", 0.1256, 0.3402, 0.4864], ["O", 0.5912, 0.4915, 0.5132], ["Si", 0.1296, 0.8045, 0.8704], ["Al", 0.3475, 0.0745, 0.1287], ["Si", 0.467, 0.2855, 0.0511], ["O", 0.8848, 0.5056, 0.7308], ["Si", 0.2745, 0.6126, 0.9474], ["N", 0.2123, 0.1316, 0.08], ["Si", 0.9175, 0.6437, 0.4861], ["Al", 0.9692, 0.3388, 0.2082], ["O", 0.7781, 0.8575, 0.404], ["O", 0.3867, 0.0374, 0.2642], ["O", 0.4882, 0.7214, 0.18], ["O", 0.6039, 0.0637, 0.3194], ["N", 0.9788, 0.9726, 0.3381], ["O", 0.0521, 0.8376, 0.7606], ["O", 0.2198, 0.3253, 0.9225], ["N", 0.03, 0.5535, 0.4839], ["O", 0.9491, 0.3074, 0.792], ["N", 0.062, 0.9475, 0.5564], ["O", 0.232, 0.5482, 0.0629], ["O", 0.1142, 0.4492, 0.6822], ["O", 0.3656, 0.7056, 0.9824], ["O", 0.4152, 0.9394, 0.0673], ["Si", 0.1013, 0.9464, 0.4174], ["N", 0.2502, 0.1213, 0.8347], ["Si", 0.0084, 0.4122, 0.4614], ["Si", 0.0668, 0.1172, 0.0935], ["Si", 0.7679, 0.5002, 0.2045], ["O", 0.2724, 0.9837, 0.6924], ["O", 0.7176, 0.1729, 0.1424], ["Si", 0.678, 0.5618, 0.4258], ["Si", 0.162, 0.5122, 0.1763], ["O", 0.8382, 0.9708, 0.6044], ["O", 0.3329, 0.6553, 0.3752], ["O", 0.4537, 0.2881, 0.551], ["O", 0.6939, 0.9601, 0.7759], ["O", 0.3206, 0.3596, 0.7243], ["O", 0.9486, 0.3807, 0.3457], ["O", 0.4441, 0.0736, 0.4782], ["O", 0.1887, 0.0478, 0.3894], ["O", 0.7545, 0.2993, 0.9484], ["Al", 0.2328, 0.3548, 0.6058], ["Si", 0.9544, 0.1123, 0.3242], ["O", 0.438, 0.3463, 0.9287], ["N", 0.669, 0.8546, 0.5772], ["Si", 0.3718, 0.1905, 0.4986], ["N", 0.1045, 0.633, 0.2295], ["Al", 0.7615, 0.0077, 0.8908], ["O", 0.147, 0.7153, 0.6129], ["Si", 0.7291, 0.914, 0.0806], ["Al", 0.8819, 0.8679, 0.2929], ["Si", 0.0544, 0.8181, 0.6238], ["Al", 0.7868, 0.4605, 0.6241], ["N", 0.0471, 0.1693, 0.9513], ["N", 0.842, 0.9195, 0.9928], ["O", 0.8452, 0.1312, 0.8333], ["O", 0.2381, 0.8881, 0.8923], ["O", 0.8856, 0.5653, 0.1913], ["Al", 0.632, 0.8179, 0.4336], ["N", 0.4595, 0.1443, 0.0407], ["Si", 0.5006, 0.0218, 0.9832], ["O", 0.4974, 0.8755, 0.3779], ["Si", 0.7214, 0.0904, 0.2543], ["Si", 0.7181, 0.2235, 0.5792], ["O", 0.7684, 0.9688, 0.2065]]}, "run_times": ["r²SCAN and HSE06 on the channel's crystal in our DFT code (4 atoms): 11 s on 16 vCPUs (Intel Xeon).", "melt, quench and vibrations of the glass with PET-MAD, 6 runs (123 atoms): 1,750 to 4,519 s each on 4 vCPUs (AMD EPYC, Intel Xeon).", "r²SCAN relaxation of the glass in our DFT code, 6 runs (123 atoms): 92 to 178 s each on 16 vCPUs (AMD EPYC, Intel Xeon).", "levels of the glass in our DFT code, once with HSE06 and twice with dielectric-dependent PBE0, 6 runs (123 atoms): 161 to 270 s each on 16 vCPUs (AMD EPYC, Intel Xeon).", "melt and quench of the insulator on the channel with PET-MAD, 10 runs (306 atoms): 695 to 3,487 s each on 16 vCPUs (AMD EPYC, Intel Xeon).", "r²SCAN relaxation of the stack in our DFT code, 10 runs (396 atoms): 318 to 1,191 s each on 16 vCPUs (AMD EPYC, Intel Xeon)."]}